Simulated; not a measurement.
{"formula": "C10H5Ag2N3O4", "space_group": "Cc", "property": "spin–orbit splittings at the band edges", "method": {"name": "r²SCAN with spin–orbit coupling", "program": "dft", "known_error": "In our tests on 11 semiconductors with no atom heavier than tellurium, r²SCAN's split-off energies were typically 5% under the measured ones (in Carrier and Wei, arXiv:cond-mat/0403409), while its gaps are usually too narrow, and its spin splittings have had only one test against measurement (Sakano et al., arXiv:1205.3005)."}, "notes": ["The bands, and so the gap, were made self-consistent with spin–orbit coupling, with no atom moved.", "Coordinates of k are in the reciprocal axes of the conventional cell.", "The remaining notes are on the crystal's structure and ground state.", "r²SCAN+rVV10 puts Cu's and Ag's filled d levels too high, so such a compound's gap is typically 0.6 to 1.1 eV too narrow, and can close."], "caution": "The crystal's structure or ground state is in some doubt; see the notes after the results.", "structure": {"cell": {"a": 5.039, "b": 19.83, "c": 10.337, "beta": 98.32}, "sites": [["Ag", "4a", 0, 0.0883, 0], ["Ag", "4a", 0.128, 0.275, 0.6564], ["C", "4a", 0.0466, 0.4564, 0.2461], ["C", "4a", 0.0533, 0.3338, 0.3019], ["C", "4a", 0.0624, 0.056, 0.5939], ["C", "4a", 0.1127, 0.248, 0.9904], ["C", "4a", 0.1331, 0.1554, 0.3214], ["C", "4a", 0.16, 0.2292, 0.3374], ["C", "4a", 0.1694, 0.1113, 0.6637], ["C", "4a", 0.3569, 0.2698, 0.4088], ["C", "4a", 0.421, 0.1067, 0.7401], ["C", "4a", 0.4247, 0.0098, 0.1749], ["O", "4a", 0.1791, 0.309, 1.0032], ["O", "4a", 0.2535, 0.1992, 0.0421], ["O", "4a", 0.3329, 0.1179, 0.3755], ["O", "4a", 0.4324, 0.3699, 0.7578], ["N", "4a", 0.1865, 0.004, 0.0982], ["N", "4a", 0.2846, 0.3354, 0.3854], ["N", "4a", 0.4715, 0.2297, 0.7722], ["H", "4a", 0.0216, 0.4413, 0.6785], ["H", "4a", 0.0557, 0.1578, 0.6539], ["H", "4a", 0.2426, 0.4642, 0.303], ["H", "4a", 0.372, 0.4401, 0.0306], ["H", "4a", 0.4823, 0.1472, 0.4282]], "relaxed_in": "r²SCAN+rVV10", "starting_structure": "a measured one from the Crystallography Open Database"}, "values": {"r²SCAN_gap_without_the_coupling_eV": 2.29, "r²SCAN_gap_with_the_coupling_eV": 2.27, "valence_top_at": "near k = (0.5, 0, −0.5)", "conduction_bottom_at": "zone-boundary point k = (0, 1, 0)", "valence_spin_splitting_meV": 2, "valence_spin_splitting_coefficient_α_eV_Å": "under 0.05", "conduction_spin_splitting_meV": 0, "conduction_spin_splitting_coefficient_α_eV_Å": "under 0.05"}, "ground_state": {"method": "r²SCAN+rVV10", "program": "dft", "energy_above_hull_meV_per_atom": 222, "magnetic_order": "none"}, "notes_on_the_results": {"notes": ["Without the coupling, neither edge is a threefold level that lies clear of the other bands, so no split-off energy is given.", "Spins at the valence edge: the band's two branches lie 1.9 meV apart. The edge lies 0.158 Å⁻¹ from the zone-boundary point k = (0.5, 0.5, −0.5), where time reversal makes them meet, and under 1 meV higher than the band there. Near that point they have no splitting that is linear in k, or one with a coefficient under 0.05 eV Å. The fit gives about 0.043, which is too small to be resolved here.", "Spins at the conduction edge: the band's two branches lie within 1 meV of each other. Near the zone-boundary point k = (0, 1, 0) they have no splitting that is linear in k, or one with a coefficient under 0.05 eV Å. The fit gives about 0.005, which is too small to be resolved here.", "The remaining notes are on the crystal's structure and ground state.", "Its volume ends 6% smaller than in the measured structure from which it began."]}, "run_times": {"this_property": ["r²SCAN single point, 2 runs (48 atoms): 10 s (20 k-points) and 20 s (81 k-points) on 16 vCPUs (AMD EPYC).", "r²SCAN single point with band energies, 3 runs (48 atoms, 20 k-points): from 14 s (bands at 9 k-points) to 29 s (bands at 60 k-points) on 16 vCPUs (AMD EPYC), summing to 69 s.", "r²SCAN+SOC single point with band energies (48 atoms, 20 k-points, with a search for the band edges over many further k-points): 2.0 min on 16 vCPUs (AMD EPYC).", "Together these used 58 vCPU-minutes."]}}